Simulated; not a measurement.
{"fragment": "cyclo[CH2CH2CH2CH2CH]", "formula": "C5H9", "face": "Ti₅Si₃(0001)", "about": "Part of a network of reactions for the thermal atomic layer deposition of Ti5Si3 on itself. The slab was cut from the crystal at rev-vdW-DF2's lattice (a = 7.444, c = 5.105 Å), and is 7.7 Å thick, with its lowest 53% of atoms held and Si and Ti outermost. In rev-vdW-DF2 it had the lowest surface energy of 13 endings of 3 low-index faces that aren't polar, each in its smallest cell, at chemical potentials midway between those of the film's equilibria with its two neighbouring solids. It's a magnet in rev-vdW-DF2, with up to 0.3 μB on an atom, and the learned potentials that proposed its structures take no spin. In rev-vdW-DF2's tests of this slab with Cl, CO and an adatom, a finer k-mesh than the energies' moved an energy of adsorption by up to 0.005 eV (0.2%), and more held layers by 0.08 eV (3.8%), where the percentages are of those energies' mean size. The moments lie in the slab's held underside, and the calculated crystal has none. They vary by a few μB a cell with the method and the k-mesh, at little cost in energy. r²SCAN+rVV10 would make the clean slab a stronger magnet, and 10 meV an atom lower than without spin, but that state isn't used.", "method": "Plane-wave PAW DFT. rev-vdW-DF2 made the structures and vibrations, from starts that learned potentials proposed, and r²SCAN+rVV10, optB88-vdW and RPBE are single points on those structures. optB88-vdW is close kin to rev-vdW-DF2, so their agreement shows little, and RPBE has no dispersion, so it binds large fragments too weakly. A star marks what is adsorbed. Each fragment is alone in its cell on a clean face, where a film that grows is crowded and rough. Energies are electronic, with no zero-point energy unless they say so. The slab is Ti54Si36, with its lowest 48 atoms held, in a cell of 1.44 nm² by 25 Å, with a dipole correction. Its k-mesh is 2×2 shifted for structures and 3×3 shifted for energies, which are extrapolated from a Gaussian smearing of 0.2 eV. Each energy had a search for lower electronic states. rev-vdW-DF2's also tested for a magnet, and the other methods have spin only where it found one. Free molecules and solids were relaxed in rev-vdW-DF2 too, in cells and meshes of their own, and each method has one cutoff for them and the slab. Atoms count as bonded within 1.22 times the sum of their covalent radii plus 0.1 Å, and hollows of different stacking aren't told apart. Wavenumbers are with the slab held still, so by the reduced mass the stretch of a bond to one of its atoms is too low, by up to about half where that atom is much the lighter.", "search": "The learned potential PET-MAD relaxed 112 starts, which were made by docking it at random sites. It then tried 96 changes to the lowest. Another learned potential relaxed 144 more starts. DFT relaxed 3 of the proposed structures.", "known_errors": ["Against 9 binding energies of H, O and small molecules on Ru, Rh and Ir, derived from measurements, the mean absolute error was 0.33 eV (29% of the mean size) in rev-vdW-DF2, 0.49 (43%) in r²SCAN+rVV10, 0.33 (29%) in optB88-vdW and 0.29 (25%) in RPBE. In rev-vdW-DF2, all of them were too strong. RPBE's error is mostly that of NH₃ and two alkanes, which it binds too weakly or not at all. In rev-vdW-DF2, 7 differences between them of over 0.2 eV (0.61 on average) were 25% off, and 100% had the right sign. So rev-vdW-DF2 missed our pass mark (0.2 eV and 25%, with differences under 50% off and 85% right in sign). Trends between faces are barely tested. No measured case had a halogen, a precursor or a large ligand, or was on Mo or a compound.", "A random 75 early fragments were searched again, about three times as hard and from another seed. In rev-vdW-DF2 that found a state over 0.1 eV lower (3% of a mean formation energy) in 6 of them, by at most 0.8 eV. The larger ones among them had had about 50 to 65 starts on PET-MAD, where later ones have 112."], "first_starts_that_became_something_else_on_PET-MAD": {"cyclo[CH2CH2CH2CHCH]* + H*": 2, "cyclo[CCH2CH2CH2CH2]* + H*": 1}, "formation_energy_eV": {"reaction": "5 CH4(g) → cyclo[CH2CH2CH2CH2CH]* + 5.5 H2(g)", "rev-vdW-DF2": 2.16, "r²SCAN+rVV10": 2.57, "optB88-vdW": 2.23, "RPBE": 4.07, "range": "1.91 eV, 69% of their mean size (0.41 eV without RPBE)", "signs": "agree"}, "in_rev-vdW-DF2": {"bonded": "C to 3 Ti; H to 1 Ti (×3); C to 1 Ti (×2)", "bonds_to_the_slab_Å": {"C1–Ti(s)": [2.4, 2.4, 2.48], "H2–Ti(s)": [2.07], "C3–Ti(s)": [2.46], "H4–Ti(s)": [2.01], "C12–Ti(s)": [2.48], "H14–Ti(s)": [1.99]}, "own_bonds_Å": {"C1–C3": 1.56, "C3–C6": 1.54, "C6–C9": 1.52, "C1–C12": 1.57, "C9–C12": 1.54}, "bader_charge_e": -0.62, "bader_charges_e": {"C1": -0.48, "C3": -0.04, "C6": 0.05, "C9": 0.04, "C12": -0.03}, "work_function_eV": {"clean": 4.54, "with_it": 3.93}, "d_band_centre_of_the_bonded_atoms_when_clean_eV": 0.95, "moment_of_the_cell_μB": {"clean": 2.07, "with_it": 3.53}, "largest_move_of_a_slab_atom_Å": 0.16, "wavenumbers_cm-1": "79 91 144 149 216 251 310 409 544 606 775 813 826 856 892 910 987 1004 1024 1102 1129 1152 1216 1224 1256 1274 1292 1303 1343 1432 1444 1463 1513 2547 2566 2577 2942 2952 2961 2996 3004 3008", "poses_and_their_eV_above_it_on_the_structures_mesh": [["C to 3 Ti; H to 1 Ti (×3); C to 1 Ti (×2)", 0.0], ["C to 2 Ti; C to 1 Ti (×2); H to 1 Ti (×2)", 0.88]], "structure_Å": "C1 0.00 0.00 1.52; H2 -0.96 0.55 1.76; C3 1.09 0.80 2.30; H4 2.11 0.86 1.80; H5 0.78 1.84 2.47; C6 1.36 0.04 3.61; H7 2.36 0.23 4.01; H8 0.62 0.38 4.36; C9 1.11 -1.42 3.25; H10 1.98 -1.84 2.72; H11 0.91 -2.06 4.12; C12 -0.10 -1.35 2.30; H13 -1.05 -1.38 2.85; H14 -0.14 -2.33 1.73; Ti(s) 0.00 -1.72 -0.15; Ti(s) -1.55 0.89 -0.20; Ti(s) 1.52 0.86 -0.13"}, "doubts": ["Some of these results are doubtful; see the notes after them."], "notes_on_the_results": {"doubts": ["It has no spin in r²SCAN+rVV10, which would make the slab a stronger magnet. Its energy includes rev-vdW-DF2's change with spin less the clean slab's, of -0.03 eV.", "It had the program's warning on its electronic state: changed order, unconfirmed state."]}, "run_times": ["a search for a fragment's poses with the learned potential PET-MAD (104 atoms): 1,273 s on 16 vCPUs (Intel Xeon).", "relaxations with a learned potential, and not DFT (104 atoms): 16 s on one shared H100.", "rev-vdW-DF2 relaxation of a slab, 4 runs (90 to 104 atoms): 360 to 1,770 s each on 16 vCPUs (AMD EPYC, Intel Xeon).", "rev-vdW-DF2 single point on a slab, with a search for lower electronic states, 4 runs (90 to 104 atoms): 38 to 9,352 s each on 16 vCPUs (AMD EPYC, Intel Xeon).", "r²SCAN+rVV10 single point on a slab, with a search for lower electronic states, 2 runs (90 to 104 atoms): 204 to 334 s each on 16 vCPUs (AMD EPYC, Intel Xeon).", "optB88-vdW single point on a slab, with a search for lower electronic states (90 atoms): 889 s on 16 vCPUs (AMD EPYC).", "RPBE single point on a slab, with a search for lower electronic states (90 atoms): 1,175 s on 16 vCPUs (AMD EPYC).", "rev-vdW-DF2 single point on a slab, with a search for lower electronic states (104 atoms): 2,082 s on 32 vCPUs (AMD EPYC).", "rev-vdW-DF2 force constants of an adsorbate by finite differences in the DFT code, 3 runs (104 atoms): 1,084 to 1,539 s each on 16 vCPUs (AMD EPYC).", "optB88-vdW single point on a slab, with a search for lower electronic states (104 atoms): 353 s on 32 vCPUs (AMD EPYC).", "RPBE single point on a slab, with a search for lower electronic states (104 atoms): 456 s on 32 vCPUs (AMD EPYC)."]}